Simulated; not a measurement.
{"formula": "Sc2CoRu5B2", "space_group": "P4/mbm", "property": "relaxed structure and formation energy", "method": {"name": "r²SCAN", "program": "dft", "known_error": "On magnetic metals in our tests, it missed measured formation enthalpies by 0.08 eV per atom and volumes by 2% on average. Its competing phases and elements may have used any of our builds. Put on one zero, their energies agreed within 0.13 meV per atom in nine of ten, but about one magnetic run in fifty ended in another state."}, "notes": ["A learned potential took the relaxation's first steps, and DFT finished it. No distortion of lower symmetry was looked for, except any that an order of spins or orbitals brings, so the crystal may be unstable against one.", "The hull is built from a list of measured and predicted phases of these elements, in the same method. Most of those were relaxed by a learned potential and then loosely by DFT, which in a few left the potential's cell as it was.", "In our tests the cohesive energies of 22 transition metals missed by 0.4 eV per atom on average, and a compound carries its elements' errors in proportion.", "The states at the Fermi level are averaged over about 0.1 eV.", "A label such as Ru1 counts that element's sites, in the structure's order.", "Our list of phases has no other structure of this formula, so none was compared.", "r²SCAN puts the magnetic metals Cr, Fe and Co too low in energy beside many of their compounds, so one that has been made can seem unstable, most of all where that element is among its competing phases. In our tests, the formation energies of CoSb, Co₂P, Zr₂Co, HfCo₂, FeGe, FeSi and Cr₃Si lay about 0.1 to 0.2 eV per atom above measured ones, but those of Pt's alloys with Cr or Fe (CrPt₃, FePt, FePt₃ and Fe₃Pt) lay about as far below.", "r²SCAN can give a metal moments that are too large, or that the real one lacks, and can choose the wrong order."], "caution": "Some of these results are doubtful; see the notes after them.", "values": {"formation_energy_eV_per_atom": -0.479, "energy_above_hull_meV_per_atom": 17, "cohesive_energy_eV_per_atom": 6.14, "band_gap_eV": 0.0, "states_at_fermi_level_per_eV_per_atom": 0.7, "unenhanced_sommerfeld_coefficient_mJ_per_K2_per_mol_of_atoms": 1.64, "density_g_per_cm3": 8.73, "volume_Å3_per_atom": 12.86, "magnetic_order": "antiferromagnetic", "kind_of_order_is_decided_in_this_method": false, "net_moment_μB_per_formula_unit": 0.0, "dimensions_of_bonding": 3, "is_polar": false, "nearest_neighbours_Å": {"Ru–B": 2.18, "Co–Ru": 2.56, "Sc–B": 2.64}, "neighbours": {"Sc": "3 B (1 at 2.64 and 2 at 2.80 Å), 10 Ru (2 at 2.72, 4 at 2.81 and 4 at 2.92 Å) and 2 Sc at 3.01 Å", "Co": "8 Ru at 2.56 Å [cube]", "Ru1": "4 B at 2.22 Å, 4 Sc at 2.72 Å and 6 Ru (4 at 2.74 and 2 at 3.01 Å)", "Ru2": "2 B at 2.18 Å (87° apart), 2 Co at 2.56 Å, 6 Ru at 2.74 to 3.01 Å and 4 Sc (2 at 2.81 and 2 at 2.92 Å)", "B": "6 Ru (4 at 2.18 and 2 at 2.22 Å) and 3 Sc (1 at 2.64 and 2 at 2.80 Å)"}, "shortest_distances_of_other_pairs_Å": {"Co–Co": 3.01, "Sc–Co": 3.42}, "lowest_mixture_of_other_formulas": [{"formula": "Sc2Ru5B4", "space_group": "Pbam", "share_of_atoms": 0.55, "formation_energy_eV_per_atom": -0.683, "structure_is_from": "the Materials Project"}, {"formula": "ScRu2", "space_group": "P6_3/mmc", "share_of_atoms": 0.3, "formation_energy_eV_per_atom": -0.404, "structure_is_from": "the Materials Project"}, {"formula": "Co", "share_of_atoms": 0.1}, {"formula": "Ru", "share_of_atoms": 0.05}], "energy_above_that_mixture_meV_per_atom": 17}, "structure": {"cell": {"a": 9.247, "c": 3.007}, "sites": [["Sc", "4g", 0.1735, 0.6735, 0], ["Co", "2a", 0, 0, 0], ["Ru", "2c", 0, 0.5, 0.5], ["Ru", "8j", 0.0724, 0.2121, 0.5], ["B", "4g", 0.375, 0.875, 0]], "relaxed_in": "r²SCAN", "before_relaxation": {"source": "a calculated one from the Alexandria database", "space_group": "P4/mbm", "cell": {"a": 9.324, "c": 3.006}, "sites": [["Sc", "4g", 0.1746, 0.6746, 0], ["Co", "2a", 0, 0, 0], ["Ru", "2c", 0, 0.5, 0.5], ["Ru", "8j", 0.0714, 0.2122, 0.5], ["B", "4g", 0.3753, 0.8753, 0]]}}, "notes_on_the_results": {"notes": ["The formation energy is relative to hcp Sc (ferromagnetic in r²SCAN, unlike the real metal; the moments lower that metal by about 40 meV per Sc atom), ferromagnetic fcc Co (lower in r²SCAN than its usual form), hcp Ru and α-rhombohedral B.", "The magnetic order is undecided, since the lowest states are too close to rank with confidence."]}, "run_times": {"relaxation_and_ground_state": ["The learned potential PET-OMat, first guess at the structure, which DFT may not use (20 atoms): 12 s on 4 vCPUs (AMD EPYC).", "r²SCAN single point, 5 runs (20 atoms): from 25 s (126 k-points, light settings) to 39 s (128 k-points, spin-polarised, light settings) on 4 vCPUs (Intel Xeon), summing to 2.8 min.", "r²SCAN single point, 15 runs (spin-polarised): from 16 s (20 atoms, 126 k-points, light settings) to 2.7 min (80 atoms, 48 k-points, light settings) on 16 vCPUs, summing to 14 min.", "r²SCAN relaxation, 3 runs (spin-polarised): from 21 s (20 atoms, 144 k-points, 5 steps) to 44 s (40 atoms, 72 k-points, 5 steps) on 16 vCPUs, summing to 95 s.", "r²SCAN single point with band energies (20 atoms, 400 k-points, bands at 132 k-points, spin-polarised): 46 s on 16 vCPUs (Intel Xeon).", "Together these used 4.5 vCPU-hours."]}}